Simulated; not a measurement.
{"formula": "PbNiF6", "space_group": "R-3", "property": "electric field gradients and quadrupole couplings", "method": {"name": "r²SCAN+U (U = 2.4 eV on Ni)", "program": "our DFT code", "known_error": "In our tests on 74 crystals, none a known magnet or with a U, 83 quadrupole couplings lay typically 10% from the measured ones, but small ones can be far off, and in four salts with nearly degenerate d orbitals Fe's Mössbauer splittings were mostly 1.6 to 3 times too large."}, "notes": ["The gradients are for atoms at rest. Vzz is the tensor's principal value of largest size. A coupling is the size of eQVzz/h, for the isotope's tabulated quadrupole moment Q (Stone, IAEA, INDC(NDS)-0833, 2021).", "Spin–orbit coupling is left out, which can move the gradients at and beside Pb. In our tests it moved some heavy elements' by next to nothing, and Bi's in Bi₂Se₃ by over half.", "The gradient at Ni is less sure than the known error says. In our repeats of gradients over 0.3 × 10²¹ V/m² that passed our other checks, our DFT code's and VASP's sizes differed by over a quarter at 17 of 48 sites of Ni and 12 of 44 of Ir, against 4% of all others.", "We haven't compared a gradient at Pb with measurement, so the known error doesn't cover it.", "The gradients are those of the magnetic state, whose order, uneven filling of the orbitals or slight distortion can give a site a gradient or an asymmetry that the structure's symmetry forbids. Where it makes a site's atoms differ, the largest is given. An NQR line leaves out the hyperfine field of that order, which would split it.", "The remaining notes are on the crystal's structure and ground state.", "In our tests on five chlorides and bromides, the gap in r²SCAN with a U was up to 1.5 eV too narrow. We have tested no fluoride, whose gap may be several eV too narrow.", "r²SCAN+U can choose the wrong magnetic order, or give one to a crystal that really has none."], "values": {"sites": {"Pb": {"Vzz_1e21_V_per_m2": -2.27, "asymmetry": 0.01}, "Ni": {"Vzz_1e21_V_per_m2": -0.27, "asymmetry": 0.16, "Vzz_axis": "along c", "isotope": "61Ni", "quadrupole_coupling_size_MHz": 1.05, "highest_NQR_line_MHz": 0.526}, "F": {"Vzz_1e21_V_per_m2": 15.5, "asymmetry": 0.28}}}, "structure": {"cell": {"a": 5.115, "c": 14.218}, "sites": [["Pb", "3a", 0, 0, 0], ["Ni", "3b", 0, 0, 0.5], ["F", "18f", 0.0096, 0.3573, 0.2485]], "relaxed_in": "r²SCAN+U (U = 2.4 eV on Ni)", "starting_structure": "a measured one from the Crystallography Open Database"}, "ground_state": {"method": "r²SCAN+U", "program": "our DFT code", "energy_above_hull_meV_per_atom": 0, "magnetic_order": "antiferromagnetic"}, "notes_on_the_results": {"notes": ["By Löwdin's projections, Ni's d orbitals hold 8.16 electrons, and dxy + dx²−y² − (dxz + dyz)/2 − dz² is +0.01, with z along the axis of Vzz. These counts move charge from anions to cations, so they compare only between sites with like neighbours, and to about 0.03 electron. A positive imbalance makes Vzz more positive, but uneven p orbitals, which aren't counted, often outweigh it."]}, "run_times": {"this_property": ["Our DFT code, r²SCAN+U single point with electric field gradients (16 atoms, 216 k-points, spin-polarised): 46 s on 16 vCPUs (AMD EPYC).", "Our DFT code, r²SCAN+U single point (16 atoms, 216 k-points, spin-polarised): 50 s on 16 vCPUs (AMD EPYC).", "Together these used 26 vCPU-minutes."]}}